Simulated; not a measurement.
{"formula": "La2Zn4GaSi3", "space_group": "P-4m2", "property": "relaxed structure and formation energy", "method": {"name": "r²SCAN", "program": "dft", "known_error": "On alloys and other crystals with few anions or none in our tests, it missed measured formation enthalpies by 0.05 eV per atom and volumes by 1.5% on average. Its competing phases and elements may have used any of our builds. Put on one zero, their energies agreed within 0.13 meV per atom in nine of ten, but about one magnetic run in fifty ended in another state."}, "notes": ["A learned potential took the relaxation's first steps, and DFT finished it. No distortion of lower symmetry was looked for, except any that an order of spins or orbitals brings, so the crystal may be unstable against one.", "The hull is built from a list of measured and predicted phases of these elements, in the same method. Most of those were relaxed by a learned potential and then loosely by DFT, which in a few left the potential's cell as it was.", "The states at the Fermi level are averaged over about 0.1 eV.", "A label such as Zn1 counts that element's sites, in the structure's order.", "Our list of phases has no other structure of this formula, so none was compared."], "structure": {"cell": {"a": 4.303, "c": 10.185}, "sites": [["La", "2g", 0, 0.5, 0.252], ["Zn", "1a", 0, 0, 0], ["Zn", "1b", 0.5, 0.5, 0], ["Zn", "2g", 0, 0.5, 0.63], ["Ga", "1c", 0.5, 0.5, 0.5], ["Si", "1d", 0, 0, 0.5], ["Si", "2g", 0, 0.5, 0.8673]], "relaxed_in": "r²SCAN", "before_relaxation": {"source": "a calculated one from the Alexandria database", "space_group": "P-4m2", "cell": {"a": 4.312, "c": 10.287}, "sites": [["La", "2g", 0, 0.5, 0.2519], ["Zn", "1a", 0, 0, 0], ["Zn", "1b", 0.5, 0.5, 0], ["Zn", "2g", 0, 0.5, 0.631], ["Ga", "1c", 0.5, 0.5, 0.5], ["Si", "1d", 0, 0, 0.5], ["Si", "2g", 0, 0.5, 0.8667]]}}, "values": {"formation_energy_eV_per_atom": -0.496, "energy_above_hull_meV_per_atom": 25, "cohesive_energy_eV_per_atom": 3.56, "band_gap_eV": 0.0, "states_at_fermi_level_per_eV_per_atom": 0.21, "unenhanced_sommerfeld_coefficient_mJ_per_K2_per_mol_of_atoms": 0.49, "density_g_per_cm3": 6.1, "volume_Å3_per_atom": 18.86, "magnetic_order": "none", "dimensions_of_bonding": 3, "is_polar": false, "nearest_neighbours_Å": {"Zn–Si": 2.42, "Zn–Ga": 2.53, "La–Zn": 3.27}, "neighbours": {"La": "8 Zn (4 at 3.27 and 4 at 3.35 Å), 6 Si (4 at 3.28 and 2 at 3.32 Å) and 2 Ga at 3.32 Å [1 more Si at 3.92 Å]", "Zn1 and Zn2": "4 Si at 2.54 Å, 4 Zn at 3.04 Å and 4 La at 3.35 Å", "Zn3": "3 Si (1 at 2.42 and 2 at 2.53 Å), 2 Ga at 2.53 Å and 4 La at 3.27 Å", "Ga": "4 Zn at 2.53 Å, 4 Si at 3.04 Å and 4 La at 3.32 Å", "Si1": "4 Zn at 2.53 Å, 4 Ga at 3.04 Å and 4 La at 3.32 Å [distorted cuboctahedron]", "Si2": "5 Zn (1 at 2.42 and 4 at 2.54 Å) and 4 La at 3.28 Å [1 more La at 3.92 Å]"}, "lowest_mixture_of_other_formulas": [{"formula": "La2Zn6Si3", "space_group": "P-62m", "share_of_atoms": 0.471, "formation_energy_eV_per_atom": -0.476, "structure_is_by_analogy": true}, {"formula": "LaZn2Ga2", "space_group": "I4/mmm", "share_of_atoms": 0.25, "formation_energy_eV_per_atom": -0.59, "structure_is_from": "Alexandria"}, {"formula": "La3Zn2Si4", "space_group": "C2/m", "share_of_atoms": 0.193, "formation_energy_eV_per_atom": -0.773, "structure_is_from": "Alexandria"}, {"formula": "Si", "share_of_atoms": 0.086}], "energy_above_that_mixture_meV_per_atom": 25}, "notes_on_the_results": {"notes": ["The formation energy is relative to double hcp La, hcp Zn, α-Ga and diamond Si.", "No lower state came from starting with parallel spins."]}, "run_times": {"relaxation_and_ground_state": ["The learned potential PET-MAD, first guess at the structure, which DFT may not use (10 atoms): 18 s on 4 vCPUs (AMD EPYC).", "r²SCAN single point, 5 runs (10 atoms): from 13 s (192 k-points, light settings) to 25 s (486 k-points) on 4 vCPUs (AMD EPYC), summing to 93 s.", "r²SCAN relaxation (10 atoms, 196 k-points, 6 steps): 20 s on 4 vCPUs (AMD EPYC).", "r²SCAN relaxation (10 atoms, 486 k-points, 4 steps): 12 s on 16 vCPUs (AMD EPYC).", "r²SCAN single point with band energies (10 atoms, 256 k-points, bands at 126 k-points): 10 s on 16 vCPUs (AMD EPYC).", "Together these used 15 vCPU-minutes."]}}